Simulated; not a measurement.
{"formula": "CuGaTe4Cl4", "space_group": "P2_1/c", "property": "Bader charges", "method": {"name": "r²SCAN+rVV10, with Bader's analysis of the density", "program": "our DFT code", "known_error": "In our tests on over 100 crystals, our DFT code's and VASP's mean charges of an element differed by 0.01 e in the median, and by about 0.3 e at most, in perchlorates, where our DFT code's match a calculation with all the electrons."}, "notes": ["Sites are numbered by element in the order of the structure's list, and are given only where an element's atoms differ by 0.05 e or more.", "A Bader charge is not an oxidation state: in a salt it's usually smaller, and in an alloy it also counts how the atoms share the space.", "Our own script averages the atoms' charges, and gives any maximum of the density on a bond between two like atoms of a non-metal or metalloid to those atoms.", "The values leave out spin–orbit coupling.", "The remaining notes are on the crystal's structure and ground state.", "r²SCAN+rVV10 puts Cu's and Ag's filled d levels too high, so such a compound's gap is typically 1 to 2 eV too narrow, and can close."], "structure": {"cell": {"a": 11.056, "b": 6.839, "c": 16.653, "beta": 112.78}, "sites": [["Cu", "4e", 0.0463, 0.2302, 0.3601], ["Ga", "4e", 0.3536, 0.2403, 0.0558], ["Te", "4e", 0.0214, 0.5882, 0.3913], ["Te", "4e", 0.1788, 0.1822, 0.2657], ["Te", "4e", 0.1807, 0.58, 0.2018], ["Te", "4e", 0.2347, 0.7432, 0.3602], ["Cl", "4e", 0.1666, 0.0829, 0.4998], ["Cl", "4e", 0.2891, 0.5469, 0.5808], ["Cl", "4e", 0.4305, 0.2428, 0.9542], ["Cl", "4e", 0.4844, 0.1273, 0.6754]], "relaxed_in": "r²SCAN+rVV10", "starting_structure": "a calculated one from the Materials Cloud three-dimensional crystals database, as copied in the data set Massive Atomic Diversity"}, "values": {"mean_charges_e": {"Cu": 0.29, "Ga": 1.64, "Te": 0.12, "Cl": -0.61}, "charges_of_unlike_sites_e": {"Te1": 0.1, "Te2": 0.17, "Te3": 0.06, "Te4": 0.17}, "mean_basin_volumes_Å3": {"Cu": 15.7, "Ga": 10.9, "Te": 33.8, "Cl": 31.6}}, "ground_state": {"method": "r²SCAN+rVV10", "program": "our DFT code", "energy_above_hull_meV_per_atom": 0, "magnetic_order": "none"}, "run_times": {"this_property": ["Our DFT code, r²SCAN+rVV10 single point with Bader charges (40 atoms, 36 k-points): 63 s on 16 vCPUs (AMD EPYC)."]}}